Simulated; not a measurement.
{"property": "core-level binding energies and their shifts (XPS)", "surface": "fluorinated monoclinic HfO₂(001), with 7.6 bridging F per nm²", "species": "Hf(NMe2)4 (tetrakis(dimethylamido)hafnium), adsorbed whole. Its Hf is bonded to 1 F and 1 O of the surface; 2 of its N are each bonded to 1 Hf of the surface.", "structure_from": "r²SCAN+rVV10 in our DFT code relaxed it, after a search with a learned potential. It's the lowest structure found in which the adsorbate stays whole, and its reactions, which may lead lower, weren't searched for. In that functional it lies at -3.54 eV from the clean slab and the free adsorbate.", "series": ["Core levels after adsorption of compounds of Hf on fluorinated monoclinic HfO₂(001), with 7.6 bridging F per nm², changing the ligands", "Core levels after adsorption of the compounds M(NMe2)4 on fluorinated monoclinic HfO₂(001), with 7.6 bridging F per nm², changing the central atom M", "Core levels after adsorption of Hf(NMe2)4 on monoclinic HfO₂(001), changing how the surface is ended"], "slab": "The slab was cut from the bulk crystal, with 4 trilayers, of which the lowest is held. Water was split on it, at places that were sought with the learned potential PET-MAD and ranked in r²SCAN+rVV10, and each OH was then replaced by F. Its back has the same ending, which is held too. Here its cell has 16 F, 56 O, 33 Hf, 8 C, 4 N and 24 H in all, on 1.06 nm², which makes 0.95 of the added species per nm². A form in which half of the F have changed places with O is lower by about 0.01 eV for each F. The clean face is metastable, as a rearranged form of a slab of 104 atoms lies about 0.2 eV lower in r²SCAN+rVV10.", "definition": "A binding energy is the energy that takes one electron out of that atom's core shell, with the other electrons relaxed and the nuclei held, as in the main line of an X-ray photoelectron spectrum (XPS). It counts from the clean face's vacuum level, with the substrate's own lines held where they are on the clean face, as spectra are aligned in practice. A measured spectrum counts from the sample's Fermi level, and so lies several eV lower, so it's the distances between the lines here, the substrate's included, that compare with one. A shift is this line less the other, so that a positive one is a higher binding energy. Its initial-state part is the change in the depth of the shell's Kohn–Sham level without a hole, and its final-state part is the rest, which is negative where the hole is better screened. Satellites, multiplets and vibrations are left out.", "method": "Plane-wave PAW DFT in VASP 6.6.1, in r²SCAN, HSE06 and PBEsol, all on that one structure, with a cutoff of 450 eV, real-space projectors, Gaussian smearing of 0.05 eV, the Γ point, and the Coulomb kernel cut off across the vacuum. The PAW files are F, O, Hf_sv_GW, C, N_GW and H. Each energy is the difference of two self-consistent total energies, with and without the hole (ΔSCF). The hole is spherical and has no spin, and the rest of the core is frozen. The runs have no spin. The electron leaves the slab. Our own classical correction turns the thin slab, with a hole in every cell, into a thick solid with one hole. It treats the hole as a charge in a layered dielectric (after Komsa and Pasquarello, Phys. Rev. Lett. 110, 095505, 2013), whose permittivity is the slab's own answer to a field in r²SCAN. With a hole the bands' fillings are held, with few or no empty bands, so VASP's warnings of too few bands and of their order are expected. The energy is minimised until a step gains under 3 meV, or for at most 16 steps (twice, if those still gain over 30), in PBEsol from the ground state's orbitals, and then in each other functional from the last one's. That aims at the state which grows out of the ground state, though where the hole pulls an empty level down, electrons can drift into it. Charges are Bader's, from critic2, and count the hole's own. They're only a rough guide to a shift, since a hole makes its atom's basin swell, and the border between two atoms of one element moves easily. So a species' gain of Bader electrons overstates what the hole draws from the slab, most of all where its atom is bonded to the surface. A bond here is a distance within about 0.4 Å of the sum of two covalent radii.", "scale": "The calculation gives only differences, so each functional is made to match one measured line of each element, which no shift depends on: Hf 4f7/2 at 14.2 eV from the Fermi level in hafnium (as given by the X-Ray Data Booklet), with HSE06 made to match r²SCAN on HfCl4 gas instead; N 1s at 405.52 eV in NH3 gas (as given by Jana and Herbert, 2023); C 1s at 290.84 eV in CH4 gas (as given by Wang and Chong, 2025); O 1s at 539.9 eV in H2O gas (as given by Ozaki et al., 2016); F 1s at 694.31 eV in HF gas (as given by Beach, 1985). ", "known_errors": "Our lab check was on OH, water and small molecules on oxides, half of them on TiO₂. r²SCAN missed 14 measured shifts between two lines of one element in one sample by 0.30 eV on average, or 11% of their mean size (HSE06 by 0.31 eV and PBEsol by 0.29 eV), and by 1.1 at most, and had the right sign in 14 of the 14 of 0.2 eV or more. It missed 4 distances between lines of unlike elements by 0.34 eV on average, or 0.16% (HSE06 by 0.26 eV and PBEsol by 0.53 eV), and by 0.5 at most. That met our own marks. It had no case like this one, with such a species on this sort of substrate, so these values' errors may be larger. A transition metal's own line in a compound is less sure: r²SCAN missed 6 measured shifts of Ti, Cr, Fe and Co between gases by 0.45 eV on average, or 18% (HSE06 by 0.30 eV). The scale of Hf is set in a metallic crystal, and carries over to other materials less well. On such scales r²SCAN's binding energies of gases were off from measurements by -0.1 to +0.1 eV for Sn, -1.2 to -0.3 eV for Ti, -1.1 to -0.3 eV for Cr, +0.3 to +0.4 eV for Fe and +0.2 to +0.9 eV for Co (at most 0.3%), and no other element was tested. A distance between such a line and another element's has that error too, and shifts between like compounds should be surer. On the molecules by which we chose the PAW files, r²SCAN's shifts differed on average from those of all-electron PySCF, whose whole core relaxes, by 0.04 eV for Hf (2%; 3 molecules; 0.25 eV in the final-state part alone), 0.04 eV for N (1%; 8 molecules; 0.02 eV in the final-state part alone), 0.05 eV for C (1%; 10 molecules; 0.03 eV in the final-state part alone), 0.03 eV for O (2%; 8 molecules; 0.05 eV in the final-state part alone) and 0.03 eV for F (3%; 8 molecules; 0.01 eV in the final-state part alone). In tests on a few insulators and semiconductors, a line moved by 0.03 eV on average and 0.16 at most with the holes twice as far apart, at the same coverage (21 holes, in PBEsol); by 0.03 eV on average and 0.10 at most with a thicker slab (9 holes, in PBEsol); by 0.01 eV on average and 0.08 at most with a finer k-mesh (15 holes, in PBEsol); by 0.03 eV on average and 0.13 at most with a cutoff of 600 eV and exact projectors (9 holes, in r²SCAN). Between our thin slabs of one compound, the distance of the substrate's own lines from each other varies by up to about 0.4 eV (0.7 in SrTiO₃). No shift of a surface species from a free molecule was checked against measurements, and such a one also has the error of the face's vacuum level. The lines are for this coverage, and include the field of the species in the other cells. In three PBEsol tests outside metals, a quarter of the coverage moved a line by 0.14 to 0.37 eV, or 14 to 27% of the species' change to the vacuum level. A line also depends on its structure: bonds 0.02 Å shorter moved one molecule's Hf 4f by 0.22 eV.", "substrate": {"about": "Its own lines are of a hole on one atom near the clean slab's middle, which is only 5 Å under its outermost atoms, moved by their initial-state shifts to the mean of that element's atoms there.", "binding_energy_eV": {"Hf 4f7/2": {"r²SCAN": 22.56, "HSE06": 22.59, "PBEsol": 22.15}, "O 1s": {"r²SCAN": 536.44, "HSE06": 536.48, "PBEsol": 536.52}}, "standard_deviation_of_those_atoms'_levels_in_r²SCAN_eV": {"Hf": 0.04, "O": 0.17}, "electronic_permittivity_in_the_slab's_middle_in_r²SCAN": 4.3, "change_of_the_vacuum_level_from_the_clean_face's_in_r²SCAN_eV": -1.17}, "lines": [{"line": "Hf 4f7/2", "atom": "Hf1", "which_is": "Hf in Hf(NMe2)4, bonded to 4 N, and to O and F of the surface", "atoms_like_it_with_itself": 1, "bond_lengths_ang": {"N": [2.03, 2.04, 2.31, 2.33], "surface O": [2.16], "surface F": [2.4]}, "height_over_the_clean_face's_outermost_heavy_atom_ang": 1.7, "binding_energy_eV": {"r²SCAN": 21.58, "HSE06": 21.61, "PBEsol": 21.25}, "shifts": [{"from": "the substrate's own line", "eV": {"r²SCAN": -0.98, "HSE06": -0.98, "PBEsol": -0.9}, "initial-state_part_in_r²SCAN_eV": -1.01, "final-state_part_in_r²SCAN_eV": 0.03}, {"from": "free Hf(NMe2)4's Hf bonded to 4 N", "eV": {"r²SCAN": 1.39, "HSE06": 1.42, "PBEsol": 1.33}, "initial-state_part_in_r²SCAN_eV": 2.27, "final-state_part_in_r²SCAN_eV": -0.88}], "in_r²SCAN": {"bader_charge_without_and_with_the_hole_e": [2.46, 2.49], "species'_gain_of_bader_electrons_with_the_hole": 0.24, "correction_for_the_hole's_images_already_included_eV": 3.54}}, {"line": "N 1s", "atom": "N2", "which_is": "N in Hf(NMe2)4, bonded to 2 C and Hf, and to Hf of the surface", "atoms_like_it_with_itself": 2, "bond_lengths_ang": {"C": [1.47, 1.47], "Hf": [2.31], "surface Hf": [2.25]}, "height_over_the_clean_face's_outermost_heavy_atom_ang": 1.2, "binding_energy_eV": {"r²SCAN": 403.56, "HSE06": 403.71, "PBEsol": 403.71}, "shifts": [{"from": "free Hf(NMe2)4's N bonded to 2 C and Hf", "eV": {"r²SCAN": 0.61, "HSE06": 0.71, "PBEsol": 0.58}, "initial-state_part_in_r²SCAN_eV": 1.67, "final-state_part_in_r²SCAN_eV": -1.06}], "in_r²SCAN": {"bader_charge_without_and_with_the_hole_e": [-1.29, -1.21], "species'_gain_of_bader_electrons_with_the_hole": 0.21, "correction_for_the_hole's_images_already_included_eV": 3.41}}, {"line": "C 1s", "atom": "C3", "which_is": "C in Hf(NMe2)4, bonded to 3 H and N", "atoms_like_it_with_itself": 8, "bond_lengths_ang": {"H": [1.09, 1.09, 1.1], "N": [1.47]}, "height_over_the_clean_face's_outermost_heavy_atom_ang": 1.9, "binding_energy_eV": {"r²SCAN": 290.8, "HSE06": 290.86, "PBEsol": 290.74}, "shifts": [{"from": "free Hf(NMe2)4's C bonded to 3 H and N (the mean of 8 such atoms, at 290.92 eV in r²SCAN, which lie from 290.85 to 290.98)", "eV": {"r²SCAN": -0.12, "HSE06": -0.08, "PBEsol": -0.15}, "initial-state_part_in_r²SCAN_eV": 0.96, "final-state_part_in_r²SCAN_eV": -1.08}], "in_r²SCAN": {"bader_charge_without_and_with_the_hole_e": [0.31, -0.81], "species'_gain_of_bader_electrons_with_the_hole": 0.15, "range_of_the_like_atoms'_initial-state_shifts_from_this_one_eV": [-0.15, 0.27], "correction_for_the_hole's_images_already_included_eV": 3.47}}, {"line": "N 1s", "atom": "N4", "which_is": "N in Hf(NMe2)4, bonded to 2 C and Hf", "atoms_like_it_with_itself": 2, "bond_lengths_ang": {"C": [1.45, 1.45], "Hf": [2.04]}, "height_over_the_clean_face's_outermost_heavy_atom_ang": 2.7, "binding_energy_eV": {"r²SCAN": 403.29, "HSE06": 403.33, "PBEsol": 403.45}, "shifts": [{"from": "free Hf(NMe2)4's N bonded to 2 C and Hf", "eV": {"r²SCAN": 0.33, "HSE06": 0.33, "PBEsol": 0.32}, "initial-state_part_in_r²SCAN_eV": 1.21, "final-state_part_in_r²SCAN_eV": -0.88}], "in_r²SCAN": {"bader_charge_without_and_with_the_hole_e": [-1.29, -1.19], "species'_gain_of_bader_electrons_with_the_hole": 0.16, "range_of_the_like_atoms'_initial-state_shifts_from_this_one_eV": [0.0, 0.23], "correction_for_the_hole's_images_already_included_eV": 3.59}}, {"line": "Hf 4f7/2", "atom": "Hf5", "which_is": "surface Hf bonded to 4 O and 2 F, and to N of the species", "atoms_like_it_with_itself": 2, "bond_lengths_ang": {"O": [1.94, 2.04, 2.23, 2.42], "F": [2.11, 2.15], "species N": [2.32]}, "height_over_the_clean_face's_outermost_heavy_atom_ang": -0.9, "binding_energy_eV": {"r²SCAN": 22.47, "HSE06": 22.53, "PBEsol": 22.08}, "shifts": [{"from": "the substrate's own line", "eV": {"r²SCAN": -0.09, "HSE06": -0.06, "PBEsol": -0.07}, "initial-state_part_in_r²SCAN_eV": -0.2, "final-state_part_in_r²SCAN_eV": 0.11}], "in_r²SCAN": {"bader_charge_without_and_with_the_hole_e": [2.65, 2.78], "range_of_the_like_atoms'_initial-state_shifts_from_this_one_eV": [0.0, 0.28], "correction_for_the_hole's_images_already_included_eV": 3.21}}, {"line": "O 1s", "atom": "O6", "which_is": "surface O bonded to 2 Hf, and to Hf of the species", "atoms_like_it_with_itself": 1, "bond_lengths_ang": {"Hf": [2.03, 2.07], "species Hf": [2.16]}, "height_over_the_clean_face's_outermost_heavy_atom_ang": -0.2, "binding_energy_eV": {"r²SCAN": 536.18, "HSE06": 536.23, "PBEsol": 536.26}, "shifts": [{"from": "the substrate's own line", "eV": {"r²SCAN": -0.26, "HSE06": -0.25, "PBEsol": -0.26}, "initial-state_part_in_r²SCAN_eV": -0.36, "final-state_part_in_r²SCAN_eV": 0.1}], "in_r²SCAN": {"bader_charge_without_and_with_the_hole_e": [-1.29, -0.78], "correction_for_the_hole's_images_already_included_eV": 3.27}}, {"line": "F 1s", "atom": "F7", "which_is": "surface F bonded to 2 Hf, and to Hf of the species", "atoms_like_it_with_itself": 1, "bond_lengths_ang": {"Hf": [2.14, 2.19], "species Hf": [2.4]}, "height_over_the_clean_face's_outermost_heavy_atom_ang": 0.1, "binding_energy_eV": {"r²SCAN": 691.38, "HSE06": 691.35, "PBEsol": 691.27}, "in_r²SCAN": {"bader_charge_without_and_with_the_hole_e": [-0.78, -0.05], "correction_for_the_hole's_images_already_included_eV": 3.29}}], "agreement_of_the_functionals": {"shifts_whose_sign_they_agree_on": 5, "shifts_whose_sign_they_disagree_on": 0, "other_shifts_within_0.1_eV_of_zero_in_one_or_more": 2, "their_mean_span": "0.06 eV, or 11% of the shifts' mean size"}, "clean_face's_top_atoms'_binding_energies_in_r²SCAN_eV": ["F bonded to 2 Hf, 0.0 Å deep: 690.91", "Hf bonded to 4 O and 2 F, 1.1 Å deep: 22.73", "O bonded to 2 Hf, 0.2 Å deep: 535.68", "Hf bonded to 5 O and 2 F, 1.4 Å deep: 22.87", "O bonded to 3 Hf, 1.7 Å deep: 536.38", "O bonded to 4 Hf, 2.5 Å deep: 536.84", "F bonded to 2 Hf, 0.6 Å deep: 691.46"], "structure": {"about": "In Å, with z along the outward normal. The atoms with lines are numbered, and the rest of the species and the slab's nearest atoms follow.", "cell_ang": [[10.179, 0.0, 0.0], [0.0, 10.368, 0.0], [0.0, 0.0, 26.0]], "atoms": ["Hf1 0.00 0.00 0.00", "N2 2.26 0.08 -0.47", "C3 2.99 -1.01 0.19", "N4 -0.22 -1.77 0.99", "Hf5 -3.17 -0.03 -2.59", "O6 0.29 0.98 -1.90", "F7 0.71 -1.57 -1.66", "C -0.40 1.05 2.92", "N 0.05 1.29 1.56", "C 0.34 2.71 1.38", "H 0.40 1.27 3.65", "H -1.25 1.70 3.17", "H -0.72 0.02 3.05", "H -0.53 3.32 1.65", "H 0.59 2.94 0.35", "H 1.18 3.03 2.01", "C -0.91 -2.96 0.55", "C 0.53 -2.05 2.20", "H -1.63 -3.30 1.31", "H -1.47 -2.78 -0.37", "H -0.21 -3.79 0.36", "H 1.09 -1.17 2.54", "H 1.26 -2.86 2.04", "H -0.13 -2.36 3.02", "C -3.04 -0.36 0.50", "N -2.24 0.38 -0.51", "C -2.44 1.80 -0.15", "H -2.66 -0.17 1.51", "H -3.02 -1.43 0.32", "H -4.09 -0.03 0.47", "H -2.23 1.96 0.91", "H -1.77 2.46 -0.71", "H -3.46 2.12 -0.35", "C 2.89 1.35 -0.08", "H 2.42 2.19 -0.59", "H 2.80 1.51 1.00", "H 3.95 1.35 -0.33", "H 2.54 -1.98 -0.05", "H 4.04 -1.02 -0.12", "H 2.96 -0.88 1.28", "O -4.65 1.04 -1.94", "Hf -0.25 2.44 -3.20", "O -1.97 1.38 -3.46", "Hf 1.90 -0.05 -2.69", "F -4.28 -1.58 -1.68", "Hf -0.17 -2.82 -3.16", "F -1.60 -1.47 -2.40", "F -4.20 3.62 -1.77", "O -3.74 -1.55 -4.13", "F -1.54 3.94 -2.39", "F 0.91 3.55 -1.79", "O -4.30 1.00 -4.48", "F 3.52 -1.36 -2.48", "O 0.69 -4.14 -1.95", "O 1.34 -1.56 -4.11", "O 0.80 0.99 -4.43", "F -6.66 3.90 -2.33", "O 3.10 1.38 -3.42", "Hf -5.31 2.42 -3.15", "O -1.85 -3.92 -3.51", "Hf -5.23 -2.76 -3.14", "Hf -2.71 2.05 -5.39"]}, "run_times": ["the ground state of a slab in VASP, in PBEsol and then r²SCAN and then HSE06, with its answer to a field (141 atoms): 2,148 s on 16 vCPUs (Intel Xeon).", "a core hole of a slab in VASP, in PBEsol and then r²SCAN and then HSE06, 7 runs (141 atoms): 1,452 to 2,638 s each on 16 vCPUs (AMD EPYC, Intel Xeon)."]}